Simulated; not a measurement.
{"formula": "Mn2PtS6", "space_group": "C2/m", "property": "lattice thermal conductivity", "of": {"temperature_K": 600}, "method": {"name": "the phonons' Boltzmann equation with three-phonon, four-phonon and isotope scattering but none by spins, and wave-like tunnelling between branches, on forces from r²SCAN+rVV10", "program": "The DFT code, phono3py 4.13 and FourPhonon 1.3, with our own scripts for the force constants", "known_error": "In our test of r²SCAN+rVV10 near 300 K on 14 crystals of layers or chains, and none of molecules, it was typically a factor of 1.4 from the measured value, and mostly too high. None of those was a metal or a magnet, or held hydrogen."}, "notes": ["The conductivity is a mean over directions, for the perfect lattice as it is at 0 K, whether or not that survives to this temperature.", "The force constants were fitted to the forces in 78 randomly displaced supercells, with Born charges found by perturbation theory with PBEsol+U, on the crystal as relaxed in that, with a U of 3.9 eV on Mn.", "Across weak bonds the value is the least sure: in three layered crystals, other random supercells moved it by 11 to 24%, and the ratio of the best direction to the worst by up to 37%.", "The forces are those of the antiferromagnetic state that was calculated, at 0 K. Heat that the spins carry is left out, and so is their scattering of phonons. That scattering would lower the lattice's part, above all where the spins are disordered. In our test at 300 K, MnF₂, MnO and MnTe, and NiO and Fe₂O₃ with a U, came out at 0.7 to 1.4 times their measured conductivities, but Cr₂O₃ at 3.4 times.", "The strongest bonds set the cubic forces' share, which says little of a loosely held atom.", "The carriers' medians are weighted by the heat that each mode carries, and that of the free path needn't be the product of the other two. These medians follow whichever modes still carry the heat, so more scattering can raise them.", "The carriers' speed along a direction is only its part that way, and the figures that name no direction are of the mean.", "Branches are counted from the lowest at each wavevector.", "The phonons' mesh has 918 wavevectors, and a listed mode's share of the heat is that of all its equivalent wavevectors together. The modes nearest Γ also stand for the longer waves that the mesh misses, so their shares, and those of the lowest frequencies, depend on the mesh.", "Tunnelling between branches is in the conductivity, and is left out of the shares of the heat and of the medians.", "The grains' walls are taken to scatter every phonon. The values by axis within one grain include tunnelling.", "The crystal is taken as perfectly ordered, and any mixing of its elements on one kind of site, as in a solid solution, would usually lower the conductivity, and greatly if their masses differ widely.", "An element's sites are numbered in the order in which the structure lists them.", "The heat capacity and the diffusivity too are the vibrations' alone.", "Wavevectors q are in the reciprocal axes of the conventional cell.", "The values leave out spin–orbit coupling.", "The remaining notes are on the crystal's structure and ground state.", "Without a U, the gap in r²SCAN+rVV10 of a compound with moments on an open d shell can be several times too narrow.", "r²SCAN+rVV10 can choose the wrong magnetic order, or give one to a crystal that really has none."], "values": {"conductivity_W_per_m_K": 15, "conductivity_by_axis_W_per_m_K": {"a": 7.3, "b": 30, "c": 5.5}, "principal_conductivities_W_per_m_K": [1.1, 15, 30], "isotopically_pure_conductivity_W_per_m_K": 16, "conductivity_in_100_nm_grains_W_per_m_K": 9.5, "conductivity_by_axis_within_one_100_nm_grain_W_per_m_K": {"a": 4.0, "b": 19, "c": 3.2}, "frequency_below_which_heat_is_carried_in_100_nm_grains_cm-1": {"50%": 87, "90%": 153}, "percent_of_heat_by_the_lowest_three_branches_in_100_nm_grains": 55, "lattice_thermal_diffusivity_mm2_per_s": 7.4, "isochoric_heat_capacity_MJ_per_m3_K": 2.1, "heat_carriers": {"median_free_path_nm": 52, "median_speed_km_per_s": 2.7, "median_lifetime_ps": 18, "percent_of_heat_capacity_that_carries_half_the_heat": 3.4}, "heat_carriers_along_the_best_direction": {"median_speed_km_per_s": 2.5, "median_lifetime_ps": 18, "percent_of_heat_capacity_that_carries_half_the_heat": 3.2}, "heat_carriers_along_the_worst_direction": {"median_speed_km_per_s": 1.5, "median_lifetime_ps": 32, "percent_of_heat_capacity_that_carries_half_the_heat": 0.17}, "frequency_below_which_heat_is_carried_cm-1": {"50%": 74, "90%": 140}, "percent_of_heat_by_frequency_cm-1": {"0 to 20": 4, "20 to 40": 17, "40 to 60": 14, "60 to 80": 20, "80 to 100": 15, "100 to 120": 11, "120 to 140": 8, "140 to 160": 4, "160 to 180": 3, "over 180": 3}, "percent_of_heat_by_branch": {"1": 15, "2": 23, "3": 27, "4": 13, "5": 8, "6": 5, "7 to 27": 10}, "modes_that_carry_the_most_heat": [{"branch": 3, "at": "q = (0, 0, 1/9)", "equivalent_wavevectors": 2, "frequency_cm-1": 23, "speed_km_per_s": 5.2, "lifetime_ps": 110, "percent_of_heat": 1.7}, {"branch": 3, "at": "q = (1/3, 1/17, −1/9)", "equivalent_wavevectors": 4, "frequency_cm-1": 36, "speed_km_per_s": 5.0, "lifetime_ps": 46, "percent_of_heat": 1.4}, {"branch": 3, "at": "q = (0, 1/17, 1/9)", "equivalent_wavevectors": 4, "frequency_cm-1": 39, "speed_km_per_s": 5.2, "lifetime_ps": 47, "percent_of_heat": 1.4}, {"branch": 3, "at": "q = (1/3, 1/17, 0)", "equivalent_wavevectors": 4, "frequency_cm-1": 46, "speed_km_per_s": 5.0, "lifetime_ps": 38, "percent_of_heat": 1.2}, {"branch": 3, "at": "q = (1/3, 0, 0)", "equivalent_wavevectors": 2, "frequency_cm-1": 34, "speed_km_per_s": 5.1, "lifetime_ps": 50, "percent_of_heat": 1.1}, {"branch": 2, "at": "q = (1/3, 0, −1/9)", "equivalent_wavevectors": 2, "frequency_cm-1": 14, "speed_km_per_s": 3.5, "lifetime_ps": 110, "percent_of_heat": 1.0}, {"branch": 3, "at": "q = (0, 1/17, 0)", "equivalent_wavevectors": 2, "frequency_cm-1": 32, "speed_km_per_s": 5.4, "lifetime_ps": 46, "percent_of_heat": 0.9}, {"branch": 2, "at": "q = (0, 0, 1/9)", "equivalent_wavevectors": 2, "frequency_cm-1": 14, "speed_km_per_s": 3.1, "lifetime_ps": 140, "percent_of_heat": 0.8}], "heat_capacity_weighted_anharmonic_linewidth_percent_of_frequency": 0.8, "cubic_forces_at_classical_thermal_displacements_percent_of_harmonic": 22, "four_phonon_percent_of_heat_carrying_phonons_scattering": 12, "tunnelling_percent_of_conductivity": 1}, "structure": {"cell": {"a": 15.04, "b": 3.42, "c": 6.907, "beta": 104.62}, "sites": [["Mn", "4i", 0.3313, 0, 0.6645], ["Pt", "2a", 0, 0, 0], ["S", "4i", 0.1639, 0, 0.0993], ["S", "4i", 0.1709, 0, 0.5698], ["S", "4i", 0.4925, 0, 0.7578]], "relaxed_in": "r²SCAN+rVV10", "starting_structure": "a calculated one from the Alexandria database"}, "ground_state": {"method": "r²SCAN+rVV10", "program": "dft", "energy_above_hull_meV_per_atom": 20, "magnetic_order": "antiferromagnetic"}, "notes_on_the_results": {"notes": ["The direction of the lowest principal value lies 34° from c.", "The conductivity would be 18% higher without four-phonon scattering, and 10% lower in the relaxation-time approximation.", "Our own correction for the longest sound waves, which phono3py's mesh samples poorly, gives 6% of the conductivity.", "By the fitted force constants, the lowest optical mode at Γ is 90 cm⁻¹, moving the atoms mostly along c, with 38% of its kinetic energy on Pt, 37% on S (20% on S2) and 25% on Mn; and the lowest mode of the waves that double the cell, at q = (1, 0, 1/2), is 23 cm⁻¹, with 40% of its kinetic energy on Pt, 38% on S (13% on S1 and 13% on S3) and 22% on Mn. Under 40 cm⁻¹ the fit can be off by tens of cm⁻¹, and can hide a weak instability. A mode can be low because its atoms are heavy, so these shares needn't show which atom is held most loosely.", "A separate calculation of its harmonic spectrum, by frozen waves, found no imaginary mode at its own wavevectors."]}, "run_times": {"this_property": ["Drawing of randomly displaced supercells: 1 s on 4 vCPUs (AMD EPYC).", "r²SCAN+rVV10 single point, 82 runs (spin-polarised): from 14 s (54 atoms, 5 k-points) to 2.3 min (90 atoms, 6 k-points) on 16 vCPUs, summing to 60 min.", "PBEsol+U single point, 12 runs (18 atoms, spin-polarised): from 10 s (24 k-points, light settings) to 27 s (40 k-points) on 4 vCPUs (AMD EPYC), summing to 3.9 min.", "PBEsol+U single point (18 atoms, 192 k-points, spin-polarised): 25 s on 16 vCPUs (AMD EPYC).", "PBEsol+U search for the lowest filling of the orbitals, 2 runs (18 atoms, 10 k-points, spin-polarised, light settings): 7 to 8 s each on 4 vCPUs (AMD EPYC).", "PBEsol+U relaxation, 2 runs (18 atoms, spin-polarised): 20 s (144 k-points, 2 steps) and 31 s (60 k-points, 8 steps) on 16 vCPUs (AMD EPYC).", "PBEsol+U single point with band energies, 3 runs (18 atoms, 144 k-points, spin-polarised): from 18 s (bands at 15 k-points) to 38 s (bands at 147 k-points) on 16 vCPUs (AMD EPYC), summing to 81 s.", "PBEsol+U DFPT permittivity and Born charges with their ground state (18 atoms, 144 k-points, 300-point k-mesh for the density and further k-points of its own for the field's response, spin-polarised): 5.6 min on 32 vCPUs (AMD EPYC).", "phono3py and FourPhonon, phonon Boltzmann transport with three-phonon scattering and randomly sampled four-phonon processes, after a fit of force constants to given forces (9 atoms, 918 three-phonon q-points): 5.0 min on 16 vCPUs (AMD EPYC).", "Together these used 21 vCPU-hours."]}}